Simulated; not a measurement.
{"series": "Mean threshold displacement energies in the 4H structure", "what_changes": "the crystal and the struck atom", "about": "These values are gathered from the members' own records, and the series may have further members that aren't given here. A pair of members is compared in the methods that have both. The methods disagree on it if two put it in opposite orders, each by more than any stated margin, and it's otherwise too close to tell if one is within that margin. Signs are counted likewise. A percentage is null where the mean size is within the margin. Agreement between methods doesn't show that they're right.", "quantities": [{"quantity": "the mean over random directions of the threshold for any lasting damage, in eV", "methods_and_checks": ["Molecular dynamics in r²SCAN, in VASP, from rest, in cells of about 140 to 200 atoms. The damage may be among any of the crystal's elements, and not only the struck one. In tetrahedral semiconductors this method passed its check against measurements. It sets r²SCAN's least threshold for a vacancy and an interstitial, over 10 to 16 directions, against one study's least threshold for each atom, as measured by irradiation with electrons: Si in Si, 10.4 against 12.9 eV (−19%, Loferski and Rappaport, Phys. Rev. 111, 432 (1958)); Ge in Ge, 9.52 against 14.5 eV (−34%, Loferski and Rappaport, Phys. Rev. 111, 432 (1958)); C in diamond, 31.1 against 35 eV (−11%, Phys. Rev. B 14, 3690 (1976)); C in SiC (3C), 18 against 21 eV (−14%, Limoge, C. R. Physique 9, 370 (2008)); As in GaAs, 10.4 against 10 eV (+4%, Barry et al., IEEE Trans. Nucl. Sci. 37, 1726 (1990)); P in InP, 10.4 against 8 eV (+30%, Massarani and Bourgoin, Phys. Rev. B 34, 2470 (1986)); Ga in GaN, 23.7 against 19 eV (+25%, IEEE Trans. Nucl. Sci. (2002)). The median error is 19%, against a pass mark of 25%. Of the 13 pairs whose measured values differ by a factor of 1.5 or more, 11 are in the right order, against a mark of 80%, and the error in their log ratios is 32% of those ratios' size, against a mark of 50%. Our rule for an empty site was changed after InP's first results had been seen. That is 7 of the 14 atoms that were planned, and the rest were left out for their cost and their little use in chips. Indium in InP wasn't among them, as its two measurements disagree (3 to 4 eV, and 6.7), but our 10.4 eV is at least 55% over both, and with 6.7 the pairs' order would just miss its mark. Our damage may be among any element and has to last only a picosecond or less, whereas a measurement is put down to one element, and sees only defects that last far longer."], "members": [{"member": "C, bonded to 4 Si, in SiC (4H structure)", "note": "It's the mean of only 6 directions, with a standard error of 17%.", "r²SCAN": 39.1}, {"member": "Si, bonded to 4 C, in SiC (4H structure)", "note": "It's the mean of only 6 directions, with a standard error of 22%. In 2 of its 6 directions, the kick empties a site of another element, and none of Si.", "r²SCAN": 52.4}]}, {"quantity": "the mean over random directions of the threshold for a vacancy and an interstitial, in eV", "methods_and_checks": ["Molecular dynamics in r²SCAN, in VASP, from rest, in cells of about 140 to 200 atoms. The damage may be among any of the crystal's elements, and not only the struck one. In tetrahedral semiconductors this method passed its check against measurements. It sets r²SCAN's least threshold for a vacancy and an interstitial, over 10 to 16 directions, against one study's least threshold for each atom, as measured by irradiation with electrons: Si in Si, 10.4 against 12.9 eV (−19%, Loferski and Rappaport, Phys. Rev. 111, 432 (1958)); Ge in Ge, 9.52 against 14.5 eV (−34%, Loferski and Rappaport, Phys. Rev. 111, 432 (1958)); C in diamond, 31.1 against 35 eV (−11%, Phys. Rev. B 14, 3690 (1976)); C in SiC (3C), 18 against 21 eV (−14%, Limoge, C. R. Physique 9, 370 (2008)); As in GaAs, 10.4 against 10 eV (+4%, Barry et al., IEEE Trans. Nucl. Sci. 37, 1726 (1990)); P in InP, 10.4 against 8 eV (+30%, Massarani and Bourgoin, Phys. Rev. B 34, 2470 (1986)); Ga in GaN, 23.7 against 19 eV (+25%, IEEE Trans. Nucl. Sci. (2002)). The median error is 19%, against a pass mark of 25%. Of the 13 pairs whose measured values differ by a factor of 1.5 or more, 11 are in the right order, against a mark of 80%, and the error in their log ratios is 32% of those ratios' size, against a mark of 50%. Our rule for an empty site was changed after InP's first results had been seen. That is 7 of the 14 atoms that were planned, and the rest were left out for their cost and their little use in chips. Indium in InP wasn't among them, as its two measurements disagree (3 to 4 eV, and 6.7), but our 10.4 eV is at least 55% over both, and with 6.7 the pairs' order would just miss its mark. Our damage may be among any element and has to last only a picosecond or less, whereas a measurement is put down to one element, and sees only defects that last far longer."], "members": [{"member": "C, bonded to 4 Si, in SiC (4H structure)", "note": "It's the mean of only 6 directions, with a standard error of 21%.", "r²SCAN": 42.7}, {"member": "Si, bonded to 4 C, in SiC (4H structure)", "note": "It's the mean of only 6 directions, with a standard error of 23%. In 3 of its 6 directions, the kick empties a site of another element, and none of Si.", "r²SCAN": 53.9}]}]}